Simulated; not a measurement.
{"material": "amorphous SiO₂/largely crystalline HfO₂ with an oxide layer of La", "family": "dipole layers between amorphous silica and largely crystalline hafnia", "design": {"dopant": "La", "codopant": null, "share": 50}, "added_cations_1e14_per_cm2": {"La": 7.26}, "method": "Learned potentials made this structure. NEP89 quenched the two films, and PET-MAD relaxed them, and then, with every mass set to 25 u, melted the middle of the stack at 5000 K, held it at 3200 K for 4.5 ps, cooled it to 1400 K in 9 ps and then to 100 K, and relaxed it. r²SCAN at 500 eV (PAW, Γ point, dipole correction) then relaxed it for up to 12 steps, towards 0.12 eV/Å. Atoms tagged 0 stayed where the potentials put them, and those tagged 2 moved as one body. The undoped stacks' and crystalline oxides' values were calculated beforehand in the DFT code, with the same PAW files. A threshold shift is the vacuum step of a blank, which is the same stack with a layer of HfO₂, less this stack's.", "check_against_measurements": "This method missed its check: for six elements, differences between mean shifts were 0.32 V off, where 0.25 was allowed and predicting no change gives 0.44. That supports a large change's direction, and not its size. The other quantities are unchecked.", "limits": "There is no silicon channel, gate metal or fixed charge, and the layer was put at the interface by hand. The potentials have no explicit long-range electrostatics. PET-MAD's energies favour large dipoles more than r²SCAN's do, so it probably exaggerates differences between layers. The slab's free faces can set its gap. The melt's height is fixed by an assumed volume for each oxide, which the added thickness mostly repeats.", "note": "This is one small glass. Its step scatters from glass to glass by 0.6 to 1.2 V, depending on the layer, so only the mean of many is a prediction. A state's shares are as the DFT code divides it among the atoms, and another division would give other shares.", "zero_of_the_shifts": "The blank only adds HfO₂ to HfO₂, which should shift nothing, yet its vacuum step lies 0.26 ± 0.05 V from that of the stack with no layer, for an unknown cause. So the zero of these shifts is unsure by about that much, and those from the blank were mostly more negative than the measured ones.", "threshold_shift_of_all_cells_V": {"mean": -0.573, "standard_error": 0.06, "cells": 127, "mean_from_the_stack_with_no_layer": -0.309}, "r2SCAN": {"vacuum_step_hafnia_less_silica_eV": -0.842, "slab_gap_eV": 3.578, "highest_filled_state_shares": {"Si": 0.0, "O": 0.88, "Hf": 0.01, "La": 0.11}, "lowest_empty_state_shares": {"Si": 0.0, "O": 0.17, "Hf": 0.15, "La": 0.67}, "threshold_shift_V": -1.25, "largest_force_left_eV_per_angstrom": 0.803, "dopants": {"La": {"effective_coordination_number": 4.59, "oxygen_bond_angstrom": 2.393, "share_of_its_oxygens_on_Si": 0.61, "share_of_its_oxygens_on_Hf": 0.48}}, "Si_O_Si_bridges": 39, "oxygens_on_one_Si": 18, "O_O_bonds": 0}, "structure_from_the_learned_potentials": {"cell_angstrom": [10.5, 10.5, 30.0], "elements": "Si O Si Si Si O O O O Si O O Si O O O O O Si O O Si O O Si Si O Si O Si O O O O Si O O Si O Si O O O Si Si O Si Si Si O Si O O O Si O O O O O O O O Si O O O O O Si O O O Hf Hf Hf Hf Hf Hf O Hf O Hf O O O O O Hf Hf O O O O Hf O O O Hf O O O O O Hf O O O O Hf Hf Hf Hf O O O O O O O O Hf O Hf O O O Hf O O O O Hf O O O O Hf O Hf O O Hf O O O La O O La La La O O O La O La La La O O O O", "tags": "11110110001110111110001100100110001001000111100100111100011001000011011112122121111121212221122221111212121121221211221111211221112211222222122211111111111111111111", "positions_angstrom": [[2.219, 10.312, 15.427], [0.246, 0.697, 18.727], [7.078, 1.385, 16.299], [2.68, 7.92, 9.579], [8.864, 7.868, 6.642], [7.555, 10.362, 13.026], [0.27, 5.276, 12.015], [5.533, 2.681, 6.98], [7.373, 4.471, 6.34], [2.384, 2.802, 9.195], [2.01, 10.18, 13.843], [9.161, 3.609, 10.531], [0.368, 6.347, 13.281], [10.433, 10.126, 8.871], [6.352, 7.591, 10.253], [8.819, 1.107, 10.166], [8.86, 8.483, 10.579], [3.251, 1.647, 9.936], [7.926, 7.516, 9.733], [9.747, 3.645, 5.691], [7.304, 3.575, 8.784], [9.928, 2.061, 6.071], [10.18, 5.559, 14.514], [7.515, 8.293, 19.631], [4.35, 5.27, 9.1], [6.373, 3.944, 7.49], [2.087, 7.587, 11.058], [0.784, 9.171, 7.858], [3.167, 4.187, 8.98], [10.31, 5.593, 16.218], [9.15, 1.956, 12.665], [6.188, 0.344, 5.961], [8.029, 0.079, 7.806], [1.421, 7.861, 8.544], [1.396, 4.119, 11.728], [2.064, 2.247, 7.732], [4.922, 0.519, 8.314], [8.297, 1.021, 13.807], [10.311, 8.581, 6.722], [8.949, 4.845, 6.472], [3.718, 6.763, 9.179], [1.382, 5.803, 16.507], [5.068, 4.259, 13.652], [8.551, 4.508, 9.346], [4.189, 0.269, 9.76], [1.906, 10.106, 7.175], [2.13, 1.106, 6.599], [8.41, 2.339, 11.203], [5.07, 1.144, 6.814], [5.334, 5.141, 7.831], [5.807, 6.506, 11.373], [4.41, 7.1, 12.098], [4.948, 0.284, 11.156], [8.198, 5.926, 9.968], [7.746, 10.481, 6.201], [3.649, 1.097, 6.015], [9.071, 6.394, 5.967], [5.258, 5.17, 10.479], [1.604, 3.18, 13.006], [9.815, 1.931, 7.7], [0.899, 1.515, 5.6], [8.454, 1.36, 17.202], [9.45, 4.824, 8.03], [9.256, 0.728, 8.639], [8.181, 7.773, 8.127], [7.981, 8.925, 5.761], [2.794, 5.022, 11.548], [7.542, 2.104, 14.825], [8.751, 1.072, 5.484], [2.875, 6.574, 12.091], [6.728, 10.347, 15.876], [1.278, 3.248, 10.319], [1.852, 0.849, 20.798], [7.108, 8.961, 24.087], [5.279, 2.11, 19.082], [8.858, 6.377, 22.988], [5.355, 1.125, 22.986], [3.626, 4.802, 20.347], [5.355, 6.374, 22.99], [6.032, 4.69, 16.052], [7.125, 4.53, 20.432], [1.903, 1.369, 15.984], [9.064, 2.115, 19.092], [9.724, 4.085, 16.37], [1.854, 10.256, 24.457], [8.976, 3.515, 20.63], [0.11, 4.968, 22.509], [1.909, 6.007, 20.843], [0.107, 8.963, 24.088], [1.855, 6.375, 22.993], [0.103, 10.217, 22.504], [3.589, 3.289, 18.601], [5.29, 3.557, 20.548], [3.604, 10.212, 22.502], [0.106, 3.711, 24.09], [7.107, 2.238, 22.698], [1.854, 2.562, 24.514], [9.36, 6.857, 16.791], [8.821, 6.889, 18.911], [3.933, 8.713, 18.583], [5.408, 6.046, 20.891], [8.857, 7.812, 24.515], [10.105, 7.725, 13.121], [5.355, 10.253, 24.459], [6.891, 9.961, 20.444], [0.107, 7.494, 22.698], [1.993, 3.486, 20.606], [3.603, 0.75, 18.785], [8.854, 10.254, 24.463], [3.585, 9.894, 20.334], [8.857, 1.126, 22.988], [3.606, 8.961, 24.086], [0.245, 9.955, 20.311], [1.856, 7.815, 24.516], [5.251, 8.755, 20.678], [6.839, 6.218, 12.522], [7.108, 10.211, 22.502], [3.605, 7.487, 22.701], [5.301, 0.892, 20.858], [6.32, 0.213, 18.672], [1.879, 8.829, 20.284], [5.158, 9.748, 17.243], [0.106, 2.245, 22.695], [1.954, 2.107, 19.138], [0.247, 3.198, 18.834], [7.107, 7.488, 22.699], [8.853, 5.003, 24.46], [5.501, 7.271, 19.158], [8.795, 0.597, 20.588], [8.876, 6.08, 20.836], [5.356, 2.561, 24.512], [3.602, 4.96, 22.506], [0.249, 4.672, 20.43], [7.178, 2.895, 19.052], [7.104, 4.962, 22.504], [3.605, 2.238, 22.699], [5.354, 5.003, 24.462], [3.605, 3.71, 24.09], [8.858, 2.562, 24.516], [1.853, 1.127, 22.984], [9.58, 0.448, 14.642], [5.356, 7.812, 24.513], [7.106, 3.709, 24.088], [1.856, 5.004, 24.469], [3.878, 6.063, 18.786], [0.069, 5.889, 18.9], [5.022, 10.072, 13.495], [4.669, 1.584, 13.88], [10.028, 8.629, 18.928], [9.603, 9.594, 16.725], [4.276, 3.602, 15.666], [0.33, 2.606, 14.894], [1.278, 9.312, 16.381], [2.005, 6.609, 13.453], [7.08, 5.793, 18.855], [7.224, 4.84, 14.31], [6.05, 8.049, 17.335], [4.688, 2.863, 11.989], [9.994, 9.588, 12.093], [1.9, 7.302, 18.248], [3.292, 9.411, 9.586], [6.918, 2.644, 11.597], [5.693, 1.992, 16.911], [3.805, 9.881, 15.752]]}, "structure_after_r2SCAN": {"cell_angstrom": [10.5, 10.5, 30.0], "elements": "Si O Si Si Si O O O O Si O O Si O O O O O Si O O Si O O Si Si O Si O Si O O O O Si O O Si O Si O O O Si Si O Si Si Si O Si O O O Si O O O O O O O O Si O O O O O Si O O O Hf Hf Hf Hf Hf Hf O Hf O Hf O O O O O Hf Hf O O O O Hf O O O Hf O O O O O Hf O O O O Hf Hf Hf Hf O O O O O O O O Hf O Hf O O O Hf O O O O Hf O O O O Hf O Hf O O Hf O O O La O O La La La O O O La O La La La O O O O", "tags": "11110110001110111110001100100110001001000111100100111100011001000011011112122121111121212221122221111212121121221211221111211221112211222222122211111111111111111111", "positions_angstrom": [[2.321, 9.479, 15.195], [0.332, -0.82, 18.148], [7.123, 0.13, 15.881], [2.672, 7.906, 9.578], [8.864, 7.868, 6.642], [7.733, 9.979, 12.527], [0.362, 5.313, 11.766], [5.533, 2.681, 6.98], [7.373, 4.471, 6.34], [2.384, 2.802, 9.195], [1.815, 9.837, 13.707], [9.131, 3.552, 10.572], [0.369, 6.079, 13.23], [10.433, 10.126, 8.871], [6.454, 7.572, 10.392], [8.776, 1.086, 10.115], [9.094, 8.227, 10.545], [3.208, 1.625, 9.965], [7.986, 7.44, 9.738], [9.747, 3.645, 5.691], [7.304, 3.575, 8.784], [9.928, 2.061, 6.071], [10.217, 4.924, 14.112], [7.591, 6.843, 18.772], [4.35, 5.27, 9.1], [6.373, 3.944, 7.49], [2.104, 7.576, 11.083], [0.784, 9.171, 7.858], [3.167, 4.187, 8.98], [10.38, 4.377, 15.68], [9.251, 1.683, 12.587], [6.188, 0.344, 5.961], [8.029, 0.079, 7.806], [1.421, 7.861, 8.544], [1.417, 4.079, 11.567], [2.064, 2.247, 7.732], [4.922, 0.519, 8.314], [8.425, 0.527, 13.497], [10.311, 8.581, 6.722], [8.949, 4.845, 6.472], [3.718, 6.763, 9.179], [1.481, 4.328, 15.918], [4.954, 4.02, 13.847], [8.57, 4.447, 9.357], [4.16, 0.268, 9.718], [1.906, 10.106, 7.175], [2.13, 1.106, 6.599], [8.429, 2.237, 11.227], [5.07, 1.144, 6.814], [5.334, 5.141, 7.831], [5.855, 6.403, 11.415], [4.422, 7.055, 12.088], [5.033, 0.238, 11.026], [8.157, 5.848, 9.963], [7.746, 10.481, 6.201], [3.649, 1.097, 6.015], [9.071, 6.394, 5.967], [5.276, 5.144, 10.458], [1.687, 2.972, 12.691], [9.815, 1.931, 7.7], [0.899, 1.515, 5.6], [8.507, -0.115, 16.737], [9.45, 4.824, 8.03], [9.256, 0.728, 8.639], [8.181, 7.773, 8.127], [7.981, 8.925, 5.761], [2.845, 4.963, 11.477], [7.434, 1.144, 14.621], [8.751, 1.072, 5.484], [2.892, 6.491, 12.078], [6.734, 9.15, 15.271], [1.175, 3.276, 10.151], [2.029, -0.694, 20.136], [7.271, 7.361, 23.463], [5.4, 0.588, 18.563], [9.021, 4.777, 22.364], [5.519, -0.474, 22.362], [3.752, 3.227, 19.728], [5.519, 4.775, 22.365], [5.965, 3.636, 16.312], [7.266, 3.007, 19.824], [2.116, 0.376, 16.118], [9.21, 0.58, 18.567], [9.739, 2.913, 15.598], [2.018, 8.656, 23.832], [9.145, 1.996, 20.057], [0.274, 3.369, 21.885], [2.065, 4.461, 20.208], [0.27, 7.364, 23.464], [2.019, 4.776, 22.368], [0.266, 8.618, 21.88], [3.75, 1.789, 18.067], [5.426, 2.023, 20.021], [3.768, 8.613, 21.878], [0.27, 2.112, 23.466], [7.271, 0.638, 22.074], [2.017, 0.962, 23.889], [9.401, 5.563, 16.352], [9.018, 5.444, 18.425], [4.1, 7.171, 17.909], [5.566, 4.512, 20.21], [9.021, 6.213, 23.891], [10.118, 7.477, 13.494], [5.519, 8.654, 23.834], [7.023, 8.401, 19.805], [0.271, 5.894, 22.074], [2.108, 1.928, 19.908], [3.779, -0.806, 18.161], [9.018, 8.655, 23.838], [3.761, 8.341, 19.714], [9.021, -0.474, 22.363], [3.77, 7.362, 23.462], [0.426, 8.455, 19.734], [2.019, 6.216, 23.892], [5.418, 7.16, 20.001], [6.768, 6.025, 12.633], [7.272, 8.612, 21.878], [3.769, 5.888, 22.076], [5.458, -0.708, 20.26], [6.411, -1.335, 18.048], [2.064, 7.286, 19.712], [5.228, 8.337, 16.61], [0.269, 0.646, 22.071], [2.07, 0.533, 18.335], [0.346, 1.68, 18.149], [7.271, 5.888, 22.075], [9.017, 3.404, 23.835], [5.657, 5.678, 18.419], [8.942, -0.98, 20.028], [9.047, 4.568, 20.269], [5.52, 0.962, 23.888], [3.766, 3.361, 21.882], [0.414, 3.096, 19.791], [7.312, 1.349, 18.564], [7.267, 3.362, 21.88], [3.769, 0.639, 22.074], [5.518, 3.403, 23.838], [3.768, 2.11, 23.465], [9.021, 0.963, 23.891], [2.017, -0.472, 22.36], [9.695, -0.221, 14.218], [5.52, 6.213, 23.888], [7.27, 2.11, 23.463], [2.019, 3.405, 23.845], [3.979, 4.505, 18.143], [0.214, 4.341, 18.272], [5.367, 9.75, 13.114], [4.499, 1.194, 13.711], [10.234, 7.12, 18.412], [9.729, 8.274, 16.025], [4.254, 2.63, 15.655], [0.787, 1.698, 14.439], [1.431, 8.288, 15.914], [1.992, 6.443, 13.426], [7.314, 4.311, 18.292], [6.912, 4.867, 14.759], [6.079, 6.555, 16.431], [4.705, 2.769, 12.062], [10.4, 9.206, 11.999], [2.021, 5.803, 17.806], [3.252, 9.413, 9.595], [6.947, 2.472, 11.688], [5.737, 0.662, 16.52], [3.897, 8.948, 15.162]]}, "run_times": ["melt and quench of 2 cells with the learned potential PET-MAD, 64 runs (164 atoms): 2,375 to 5,383 s each on 4 vCPUs (AMD EPYC, Intel Xeon).", "r²SCAN relaxation, 128 runs (164 atoms): 133 to 978 s each on 16 vCPUs (AMD EPYC, Intel Xeon).", "HSE06 single point, 4 runs (164 atoms): 462 to 799 s each on 16 vCPUs (AMD EPYC, Intel Xeon)."]}